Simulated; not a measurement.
{"formula": "Na2Ta4O11", "space_group": "R-3c", "property": "orbital make-up of the electronic states", "method": {"name": "r²SCAN, with Löwdin's projections of the states", "program": "our DFT code", "known_error": "In our tests on 61 crystals, our DFT code and VASP agreed within 0.05 eV on a centre and 1 point on a share nine times in ten, but another choice of orbitals often changes a share by 10 to 60% of itself, and typically moves a centre by 0.1 eV, or by 0.3 for an early metal's d and 0.7 for a metal's p."}, "notes": ["Our DFT code projects the states on free atoms' orbitals, made orthogonal by Löwdin's method, and our own script averages over energy, so counts and shares are approximate.", "A shell's centre is the mean energy of the middle 80% of its filled states, over all its element's atoms, and its marks are the means around their 10% and 90% points. Its count includes its share of the bonds, so a formally empty shell has one too.", "What a shell has below the lowest energy that is counted, as in the 2s bands of N, O and F, is left out, so its count can be short.", "Energies are from the valence-band top, and states are counted down to −12 eV. A shell may have gaps between its marks, so its centre is a mean and needn't be a level. Weight in a distant band can pull a mark far out, and the centre too.", "The shares of the highest filled and the lowest empty state are means over any states that are degenerate with them. Those within 0.3 eV can differ, since a flatter band nearby can outweigh that state.", "The rest of the states lies in shells that aren't named, such as most elements' outer s, or in no orbital, as between the atoms. Most metals' empty p shells aren't projected on, so their neighbours' counts and shares take in part of that weight.", "These states are calculated without spin–orbit coupling, which would split Ta 5d.", "The remaining notes are on the crystal's structure and ground state.", "In a wide-gap oxide of Ti, V, Nb, Ta, Mo or W, the gap in r²SCAN is typically 0 to 15% below the measured edge of absorption, by our tests.", "With spin–orbit coupling a gap in r²SCAN is usually too narrow, so it needn't be nearer the real one than the gap without."], "caution": "The crystal's structure or ground state is in some doubt; see the notes after the results.", "values": {"filled_shells": {"Ta 5d": {"electrons_per_atom": 2.3, "centre_eV": -3.65, "lower_mark_eV": -5.3, "upper_mark_eV": -1.5}, "O 2p": {"electrons_per_atom": 4.9, "centre_eV": -2.22, "lower_mark_eV": -4.8, "upper_mark_eV": -0.4}}, "shares_within_0.3_eV_of_the_valence_band_top_percent": {"O 2p": 97, "Ta 5d": 2, "the rest": 2}, "shares_within_0.3_eV_of_the_conduction_band_bottom_percent": {"Ta 5d": 85, "O 2p": 12, "the rest": 3}, "shares_of_the_highest_filled_state_percent": {"O 2p": 97, "Ta 5d": 1, "the rest": 2}, "shares_of_the_lowest_empty_state_percent": {"Ta 5d": 87, "O 2p": 11, "the rest": 2}}, "structure": {"cell": {"a": 6.212, "c": 36.685}, "sites": [["Na", "12c", 0, 0, 0.1655], ["Ta", "6b", 0, 0, 0], ["Ta", "18e", 0.3633, 0, 0.25], ["O", "12c", 0, 0, 0.0939], ["O", "18e", 0.752, 0, 0.25], ["O", "36f", 0.0319, 0.2775, 0.5307]], "relaxed_in": "r²SCAN", "starting_structure": "a measured one from the Crystallography Open Database"}, "ground_state": {"method": "r²SCAN", "program": "our DFT code", "energy_above_hull_meV_per_atom": 0, "magnetic_order": "none"}, "notes_on_the_results": {"notes": ["The remaining notes are on the crystal's structure and ground state.", "The ground state's band edges weren't searched for again with spin–orbit coupling, so its gap with that may be too wide."]}, "run_times": {"this_property": ["Our DFT code, r²SCAN single point with density of states (34 atoms, 5×5×5 k-mesh, 11×11×11 k-mesh for the density of states): 60 s on 16 vCPUs (AMD EPYC)."]}}